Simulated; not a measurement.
{"formula": "Sc4SiPTe2", "space_group": "P2/m", "property": "orbital make-up of the electronic states", "method": {"name": "r²SCAN, with Löwdin's projections of the states", "program": "our DFT code", "known_error": "In our tests on 61 crystals, our DFT code and VASP agreed within 0.05 eV on a centre and 1 point on a share nine times in ten, but another choice of orbitals often changes a share by 10 to 60% of itself, and typically moves a centre by 0.1 eV, or by 0.3 for an early metal's d and 0.7 for a metal's p."}, "notes": ["Our DFT code projects the states on free atoms' orbitals, made orthogonal by Löwdin's method, and our own script averages over energy, so counts and shares are approximate.", "A shell's centre is the mean energy of the middle 80% of its filled states, over all its element's atoms, and its marks are the means around their 10% and 90% points. Its count includes its share of the bonds, so a formally empty shell has one too.", "Energies are from the Fermi level, and states are counted down to −17 eV. A shell may have gaps between its marks, so its centre is a mean and needn't be a level. Weight in a distant band can pull a mark far out, and the centre too.", "Densities of states are of both spins, and are converged to about 5%, except beside narrow peaks and in dips. Those at the Fermi level are averaged over about 0.1 eV, so beside a steep edge they take in its tail.", "The rest of the states lies in shells that aren't named, such as most elements' outer s, or in no orbital, as between the atoms. Most metals' empty p shells aren't projected on, so their neighbours' counts and shares take in part of that weight.", "The d shell of Sc is wide enough to take in part of the neighbours' states, so its weight in the filled states and at the Fermi level can be too high.", "These states are calculated without spin–orbit coupling, which would split Te 5p."], "structure": {"cell": {"a": 6.852, "b": 3.949, "c": 7.032, "beta": 108.86}, "sites": [["Sc", "2m", 0.2639, 0, 0.79], ["Sc", "2n", 0.2387, 0.5, 0.2137], ["Si", "1a", 0, 0, 0], ["P", "1e", 0.5, 0.5, 0], ["Te", "1f", 0, 0.5, 0.5], ["Te", "1g", 0.5, 0, 0.5]], "relaxed_in": "r²SCAN", "starting_structure": "a calculated one from the Alexandria database"}, "values": {"filled_shells": {"Sc 3d": {"electrons_per_atom": 1.8, "centre_eV": -2.7, "lower_mark_eV": null, "upper_mark_eV": -0.6}, "Si 3p": {"electrons_per_atom": 3.4, "centre_eV": -2.05, "lower_mark_eV": -4.2, "upper_mark_eV": -1.2}, "P 3p": {"electrons_per_atom": 4.1, "centre_eV": -3.33, "lower_mark_eV": -4.8, "upper_mark_eV": -2.3}, "Te 5s": {"electrons_per_atom": 1.7, "centre_eV": -12.18, "lower_mark_eV": -12.8, "upper_mark_eV": -11.0}, "Te 5p": {"electrons_per_atom": 4.7, "centre_eV": -3.79, "lower_mark_eV": -5.3, "upper_mark_eV": -2.2}}, "states_at_the_fermi_level_per_eV_per_atom": 0.33, "mean_states_per_eV_per_atom_in_ranges_from_the_fermi_level": {"−1.5 to 0 eV": 0.25, "−0.3 to 0 eV": 0.26, "0 to 0.3 eV": 0.42, "0 to 1.5 eV": 0.67}, "shares_at_the_fermi_level_percent": {"Sc 3d": 85, "Te 5p": 5, "Si 3p": 3, "P 3p": 1, "the rest": 6}, "states_at_the_fermi_level_per_eV_per_atom_of_its_element": {"Sc 3d": 0.56, "Si 3p": 0.073, "P 3p": 0.037, "Te 5s": 0.001, "Te 5p": 0.062}}, "ground_state": {"method": "r²SCAN", "program": "our DFT code", "energy_above_hull_meV_per_atom": 31, "magnetic_order": "none"}, "notes_on_the_results": {"notes": ["Part of Sc 3d lies far down, among the s bands, which pull its lower mark down to −6.9 eV, so that isn't given as a value.", "Within 1.5 eV of the Fermi level the density of states, per eV and atom and averaged over about 0.1 eV, is highest (1.33) at the upper end of that range. Within 1.5 eV of the Fermi level it is lowest (0.099) at −0.60 eV."]}, "run_times": {"this_property": ["Our DFT code, r²SCAN single point with density of states (8 atoms, 324 k-points, 1,700-point k-mesh for the density of states): 26 s on 16 vCPUs (AMD EPYC)."]}}